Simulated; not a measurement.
{"series": "Capture at the (+1/0) level of Si on an anion's site, in several hosts", "what_changes": "the host", "about": "These values are gathered from the members' own records, and the series may have further members that aren't given here. A pair of members is compared in the methods that have both. The methods disagree on it if two put it in opposite orders, each by more than any stated margin, and it's otherwise too close to tell if one is within that margin. Signs are counted likewise. A percentage is null where the mean size is within the margin. Agreement between methods doesn't show that they're right.", "quantities": [{"quantity": "the level above the valence band, in eV", "methods_and_checks": ["DFT, in supercells of 120 to 224 sites, with the screened hybrid HSE06, r²SCAN with 1/ε∞ of exact exchange (DD-r²SCAN), the middle-range hybrid HISS and plain r²SCAN. Each has its own band edges and its own curves, along the line between the two charges' minima. A small v is a vacancy. HSE06's levels passed their lab check, missing 55 measured ones, mostly in Si, Ge and GaN, by 0.13 eV on average (10% of the gap), while HISS's and r²SCAN's failed it. HSE06's differences within a host missed by 0.14 eV, nearly their own mean size, its only three in oxides were about 0.4 eV too shallow, and no gate oxide or silicon nitride was checked."], "members": [{"member": "Si_N in wurtzite GaN", "note": "+1 is never the stable charge. Its own record has further notes. The search for starts, in HSE06 or r²SCAN, met a state well under its own lowest Si_N(+1), at this charge or another, in which the host had rearranged further or another defect had formed. That state wasn't taken as a start.", "HSE06": 1.21, "DD-r²SCAN": 1.41, "HISS": 1.52, "r²SCAN": 0.71}, {"member": "Si_N in wurtzite AlN", "note": "Its own record has further notes.", "HSE06": 2.26, "DD-r²SCAN": 2.77, "HISS": 2.72, "r²SCAN": 1.74}, {"member": "Si_N in β-Si₃N₄", "note": "It lies on site 1 of N's 2 kinds (3 Si at a mean 1.73 Å in the crystal). 0 is never the stable charge. Its own record has further notes.", "HSE06": 3.67, "DD-r²SCAN": 4.15, "HISS": 4.2, "r²SCAN": 2.95}], "agreement": {"margin": 0.03, "all methods": {"on_each_member's_sign": {"agree": 3, "disagree": 0}, "on_each_pair's_order": {"agree": 3, "disagree": 0}}, "DD-r²SCAN against HSE06": {"on_each_member's_sign": {"agree": 3, "disagree": 0}, "on_each_pair's_order": {"agree": 3, "disagree": 0}, "mean_difference": 0.397, "mean_absolute_difference_as_percent_of_the_mean_size": 16.7, "mean_absolute_difference_in_changes_between_members_as_percent_of_their_mean_size": 12.6}, "HISS against HSE06": {"on_each_member's_sign": {"agree": 3, "disagree": 0}, "on_each_pair's_order": {"agree": 3, "disagree": 0}, "mean_difference": 0.433, "mean_absolute_difference_as_percent_of_the_mean_size": 18.2, "mean_absolute_difference_in_changes_between_members_as_percent_of_their_mean_size": 8.9}, "r²SCAN against HSE06": {"on_each_member's_sign": {"agree": 3, "disagree": 0}, "on_each_pair's_order": {"agree": 3, "disagree": 0}, "mean_difference": -0.58, "mean_absolute_difference_as_percent_of_the_mean_size": 24.4, "mean_absolute_difference_in_changes_between_members_as_percent_of_their_mean_size": 8.9}}}, {"quantity": "the mean of the two charges' relaxation energies, in eV", "methods_and_checks": ["DFT, in supercells of 120 to 224 sites, with the screened hybrid HSE06, r²SCAN with 1/ε∞ of exact exchange (DD-r²SCAN), the middle-range hybrid HISS and plain r²SCAN. Each has its own band edges and its own curves, along the line between the two charges' minima. A small v is a vacancy. These missed their lab check: 20 in HSE06, mostly in GaN, were too large by 0.17 eV on average (53% of their mean), as an offset and not a factor, though changes within a host were good to 28%."], "members": [{"member": "Si_N in wurtzite GaN", "note": "+1 is never the stable charge. Its own record has further notes.", "HSE06": 0.53, "DD-r²SCAN": 0.54, "HISS": 0.6, "r²SCAN": 0.46}, {"member": "Si_N in wurtzite AlN", "note": "Its own record has further notes.", "HSE06": 0.77, "DD-r²SCAN": 0.81, "HISS": 0.83, "r²SCAN": 0.74}, {"member": "Si_N in β-Si₃N₄", "note": "It lies on site 1 of N's 2 kinds (3 Si at a mean 1.73 Å in the crystal). 0 is never the stable charge. Its own record has further notes.", "HSE06": 1.33, "DD-r²SCAN": 1.42, "HISS": 1.46}]}, {"quantity": "the classical barrier to capturing an electron, in eV, where the level is in the gap and the curves give one under 2.5", "methods_and_checks": ["DFT, in supercells of 120 to 224 sites, with the screened hybrid HSE06, r²SCAN with 1/ε∞ of exact exchange (DD-r²SCAN), the middle-range hybrid HISS and plain r²SCAN. Each has its own band edges and its own curves, along the line between the two charges' minima. A small v is a vacancy. These missed their lab check: half of 16 in HSE06 were 0.12 to 2.3 eV where the measured activation energy is under 0.09, so a high one doesn't show that the real capture is slow."], "members": [{"member": "Si_N in wurtzite GaN", "note": "+1 is never the stable charge. Its own record has further notes. HSE06's, DD-r²SCAN's, HISS's and r²SCAN's rest on an extended curve."}, {"member": "Si_N in wurtzite AlN", "note": "Its own record has further notes. HSE06's and r²SCAN's rest on an extended curve."}, {"member": "Si_N in β-Si₃N₄", "note": "It lies on site 1 of N's 2 kinds (3 Si at a mean 1.73 Å in the crystal). 0 is never the stable charge. Its own record has further notes."}]}, {"quantity": "the classical barrier to capturing a hole, in eV, where the level is in the gap and the curves give one under 2.5", "methods_and_checks": ["DFT, in supercells of 120 to 224 sites, with the screened hybrid HSE06, r²SCAN with 1/ε∞ of exact exchange (DD-r²SCAN), the middle-range hybrid HISS and plain r²SCAN. Each has its own band edges and its own curves, along the line between the two charges' minima. A small v is a vacancy. These missed their lab check: half of 16 in HSE06 were 0.12 to 2.3 eV where the measured activation energy is under 0.09, so a high one doesn't show that the real capture is slow."], "members": [{"member": "Si_N in wurtzite GaN", "note": "+1 is never the stable charge. Its own record has further notes. HSE06's, DD-r²SCAN's, HISS's and r²SCAN's rest on an extended curve.", "r²SCAN": 0.04}, {"member": "Si_N in wurtzite AlN", "note": "Its own record has further notes. HSE06's, DD-r²SCAN's, HISS's and r²SCAN's rest on an extended curve."}, {"member": "Si_N in β-Si₃N₄", "note": "It lies on site 1 of N's 2 kinds (3 Si at a mean 1.73 Å in the crystal). 0 is never the stable charge. Its own record has further notes. HSE06's is not found, as the level stops moving."}]}]}